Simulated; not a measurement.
{"series": "A molecule breaks one of a surface atom's bonds (the etchant: ClF₃; the proton's relay: none; the surface: amorphous SiO₂ with 4.1 F per nm²; the site: 1; the atom's end groups at first: F; the kind of bond: one to the solid; the earlier steps' gas: HF)", "what_changes": "the number of earlier steps on that atom", "about": "These values are gathered from the members' own records, and the series may have further members that aren't given here. A pair of members is compared in the methods that have both. The methods disagree on it if two put it in opposite orders, each by more than any stated margin, and it's otherwise too close to tell if one is within that margin. Signs are counted likewise. A percentage is null where the mean size is within the margin. Agreement between methods doesn't show that they're right.", "quantities": [{"quantity": "the barrier from the lowest earlier minimum on the surface to the saddle, in eV", "methods_and_checks": ["Plane-wave PAW DFT on slabs in VASP 6.6.1, with no zero-point terms. A learned potential proposed the structures, r²SCAN+rVV10 converged them, and any other method is a single point on those. Where 17 saddles from the same search were set against experiments, mostly for small molecules on silicon and metals, r²SCAN+rVV10's energy from the gas was off by 0.38 eV on average (70% of their mean size), and too low in 16. Against seven measured activation energies of eliminations from silanes, halodisilanes and germanes in the gas, r²SCAN+rVV10 with zero-point terms was off by 0.18 eV on average (8%), and missed our mark on the changes between like reactions (0.28 eV off, or about 100% of their mean size). On those molecules ωB97M-V (7%) and CCSD(T) (5%) met our marks. The highest step of one atom's removal didn't predict the measured activation energies of eight whole etches of Si and SiO₂, and missed our mark. Three of those, all by halogens or their atoms, had a stage for which no path to a stable product was found, and the other five were off by 0.8 eV on average (about 80%). These checks, and any counts of repeated searches, are from calculations in our DFT code, another code. The quickest 26 of 28 steps that were searched afresh in both codes had the same sort of outcome, though in one a search found only a part of the path. Their r²SCAN+rVV10 barriers and other energies differed by a mean 0.018 eV (under 2%), and by at most 0.05 eV but for two reaction energies (0.13 and 0.28 eV), whose searches probably found different products. The other 2 weren't compared. RPBE has no dispersion term, so can put a state that dispersion binds, as it does a large adsorbed molecule, far too high. The methods' agreement is therefore also counted without it. A value “on a cluster” is a hybrid's on the slab, corrected to the named method on a cluster that is cut from it, and so isn't independent of that hybrid's."], "members": [{"member": "0, (*O)₃SiF, bond to *O (a back bond)", "note": "Its own record lists a doubt.", "r²SCAN+rVV10": 0.83, "CCSD(T) on a cluster": 1.05, "HSE06-D3(BJ)": 1.01, "rev-vdW-DF2": 0.71, "RPBE": 0.86, "ωB97M-V on a cluster": 1.05}, {"member": "1, (*O)₂SiF₂, bond to *O (a back bond)", "note": "Its own record lists a doubt.", "r²SCAN+rVV10": 0.66, "CCSD(T) on a cluster": 0.83, "HSE06-D3(BJ)": 0.78, "rev-vdW-DF2": 0.63, "RPBE": 0.89, "ωB97M-V on a cluster": 0.81}, {"member": "2, (*O)SiF₃, bond to *O (a back bond)", "note": "Its own record lists a doubt.", "r²SCAN+rVV10": 1.11, "CCSD(T) on a cluster": 1.41, "HSE06-D3(BJ)": 1.38, "rev-vdW-DF2": 1.25, "RPBE": 2.25, "ωB97M-V on a cluster": 1.36}], "agreement": {"margin": 0.03, "all methods but CCSD(T) on a cluster and RPBE and ωB97M-V on a cluster": {"on_each_member's_sign": {"agree": 3, "disagree": 0}, "on_each_pair's_order": {"agree": 3, "disagree": 0}}, "all methods": {"on_each_member's_sign": {"agree": 3, "disagree": 0}, "on_each_pair's_order": {"agree": 2, "disagree": 0, "too_close_to_tell": 1}}, "HSE06-D3(BJ) against r²SCAN+rVV10": {"on_each_member's_sign": {"agree": 3, "disagree": 0}, "on_each_pair's_order": {"agree": 3, "disagree": 0}, "mean_difference": 0.19, "mean_absolute_difference_as_percent_of_the_mean_size": 21.9, "mean_absolute_difference_in_changes_between_members_as_percent_of_their_mean_size": 33.3}, "rev-vdW-DF2 against r²SCAN+rVV10": {"on_each_member's_sign": {"agree": 3, "disagree": 0}, "on_each_pair's_order": {"agree": 3, "disagree": 0}, "mean_difference": -0.00333, "mean_absolute_difference_as_percent_of_the_mean_size": 11.2, "mean_absolute_difference_in_changes_between_members_as_percent_of_their_mean_size": 57.8}, "CCSD(T) on a cluster against r²SCAN+rVV10": {"on_each_member's_sign": {"agree": 3, "disagree": 0}, "on_each_pair's_order": {"agree": 3, "disagree": 0}, "mean_difference": 0.23, "mean_absolute_difference_as_percent_of_the_mean_size": 26.5, "mean_absolute_difference_in_changes_between_members_as_percent_of_their_mean_size": 28.9}, "RPBE against r²SCAN+rVV10": {"on_each_member's_sign": {"agree": 3, "disagree": 0}, "on_each_pair's_order": {"agree": 2, "disagree": 0, "too_close_to_tell": 1}, "mean_difference": 0.467, "mean_absolute_difference_as_percent_of_the_mean_size": 53.8, "mean_absolute_difference_in_changes_between_members_as_percent_of_their_mean_size": 246.7}, "ωB97M-V on a cluster against r²SCAN+rVV10": {"on_each_member's_sign": {"agree": 3, "disagree": 0}, "on_each_pair's_order": {"agree": 3, "disagree": 0}, "mean_difference": 0.207, "mean_absolute_difference_as_percent_of_the_mean_size": 23.8, "mean_absolute_difference_in_changes_between_members_as_percent_of_their_mean_size": 22.2}}}, {"quantity": "the largest rise on the whole way from the reactants to the products, any desorption included, in eV", "methods_and_checks": ["Plane-wave PAW DFT on slabs in VASP 6.6.1, with no zero-point terms. A learned potential proposed the structures, r²SCAN+rVV10 converged them, and any other method is a single point on those. Where 17 saddles from the same search were set against experiments, mostly for small molecules on silicon and metals, r²SCAN+rVV10's energy from the gas was off by 0.38 eV on average (70% of their mean size), and too low in 16. Against seven measured activation energies of eliminations from silanes, halodisilanes and germanes in the gas, r²SCAN+rVV10 with zero-point terms was off by 0.18 eV on average (8%), and missed our mark on the changes between like reactions (0.28 eV off, or about 100% of their mean size). On those molecules ωB97M-V (7%) and CCSD(T) (5%) met our marks. The highest step of one atom's removal didn't predict the measured activation energies of eight whole etches of Si and SiO₂, and missed our mark. Three of those, all by halogens or their atoms, had a stage for which no path to a stable product was found, and the other five were off by 0.8 eV on average (about 80%). These checks, and any counts of repeated searches, are from calculations in our DFT code, another code. The quickest 26 of 28 steps that were searched afresh in both codes had the same sort of outcome, though in one a search found only a part of the path. Their r²SCAN+rVV10 barriers and other energies differed by a mean 0.018 eV (under 2%), and by at most 0.05 eV but for two reaction energies (0.13 and 0.28 eV), whose searches probably found different products. The other 2 weren't compared. RPBE has no dispersion term, so can put a state that dispersion binds, as it does a large adsorbed molecule, far too high. The methods' agreement is therefore also counted without it. A value “on a cluster” is a hybrid's on the slab, corrected to the named method on a cluster that is cut from it, and so isn't independent of that hybrid's."], "members": [{"member": "0, (*O)₃SiF, bond to *O (a back bond)", "note": "Its own record lists a doubt.", "r²SCAN+rVV10": 0.83, "CCSD(T) on a cluster": 1.05, "HSE06-D3(BJ)": 1.01, "rev-vdW-DF2": 0.71, "RPBE": 1.3, "ωB97M-V on a cluster": 1.05}, {"member": "1, (*O)₂SiF₂, bond to *O (a back bond)", "note": "Its own record lists a doubt.", "r²SCAN+rVV10": 0.66, "CCSD(T) on a cluster": 0.83, "HSE06-D3(BJ)": 0.78, "rev-vdW-DF2": 0.63, "RPBE": 1.2, "ωB97M-V on a cluster": 0.81}, {"member": "2, (*O)SiF₃, bond to *O (a back bond)", "note": "Its own record lists a doubt.", "r²SCAN+rVV10": 1.11, "CCSD(T) on a cluster": 1.41, "HSE06-D3(BJ)": 1.38, "rev-vdW-DF2": 1.25, "RPBE": 2.25, "ωB97M-V on a cluster": 1.36}], "agreement": {"margin": 0.03, "all methods but CCSD(T) on a cluster and RPBE and ωB97M-V on a cluster": {"on_each_member's_sign": {"agree": 3, "disagree": 0}, "on_each_pair's_order": {"agree": 3, "disagree": 0}}, "all methods": {"on_each_member's_sign": {"agree": 3, "disagree": 0}, "on_each_pair's_order": {"agree": 3, "disagree": 0}}, "HSE06-D3(BJ) against r²SCAN+rVV10": {"on_each_member's_sign": {"agree": 3, "disagree": 0}, "on_each_pair's_order": {"agree": 3, "disagree": 0}, "mean_difference": 0.19, "mean_absolute_difference_as_percent_of_the_mean_size": 21.9, "mean_absolute_difference_in_changes_between_members_as_percent_of_their_mean_size": 33.3}, "rev-vdW-DF2 against r²SCAN+rVV10": {"on_each_member's_sign": {"agree": 3, "disagree": 0}, "on_each_pair's_order": {"agree": 3, "disagree": 0}, "mean_difference": -0.00333, "mean_absolute_difference_as_percent_of_the_mean_size": 11.2, "mean_absolute_difference_in_changes_between_members_as_percent_of_their_mean_size": 57.8}, "CCSD(T) on a cluster against r²SCAN+rVV10": {"on_each_member's_sign": {"agree": 3, "disagree": 0}, "on_each_pair's_order": {"agree": 3, "disagree": 0}, "mean_difference": 0.23, "mean_absolute_difference_as_percent_of_the_mean_size": 26.5, "mean_absolute_difference_in_changes_between_members_as_percent_of_their_mean_size": 28.9}, "RPBE against r²SCAN+rVV10": {"on_each_member's_sign": {"agree": 3, "disagree": 0}, "on_each_pair's_order": {"agree": 3, "disagree": 0}, "mean_difference": 0.717, "mean_absolute_difference_as_percent_of_the_mean_size": 82.7, "mean_absolute_difference_in_changes_between_members_as_percent_of_their_mean_size": 148.9}, "ωB97M-V on a cluster against r²SCAN+rVV10": {"on_each_member's_sign": {"agree": 3, "disagree": 0}, "on_each_pair's_order": {"agree": 3, "disagree": 0}, "mean_difference": 0.207, "mean_absolute_difference_as_percent_of_the_mean_size": 23.8, "mean_absolute_difference_in_changes_between_members_as_percent_of_their_mean_size": 22.2}}}, {"quantity": "the saddle's energy from the gas, in eV", "methods_and_checks": ["Plane-wave PAW DFT on slabs in VASP 6.6.1, with no zero-point terms. A learned potential proposed the structures, r²SCAN+rVV10 converged them, and any other method is a single point on those. Where 17 saddles from the same search were set against experiments, mostly for small molecules on silicon and metals, r²SCAN+rVV10's energy from the gas was off by 0.38 eV on average (70% of their mean size), and too low in 16. Against seven measured activation energies of eliminations from silanes, halodisilanes and germanes in the gas, r²SCAN+rVV10 with zero-point terms was off by 0.18 eV on average (8%), and missed our mark on the changes between like reactions (0.28 eV off, or about 100% of their mean size). On those molecules ωB97M-V (7%) and CCSD(T) (5%) met our marks. The highest step of one atom's removal didn't predict the measured activation energies of eight whole etches of Si and SiO₂, and missed our mark. Three of those, all by halogens or their atoms, had a stage for which no path to a stable product was found, and the other five were off by 0.8 eV on average (about 80%). These checks, and any counts of repeated searches, are from calculations in our DFT code, another code. The quickest 26 of 28 steps that were searched afresh in both codes had the same sort of outcome, though in one a search found only a part of the path. Their r²SCAN+rVV10 barriers and other energies differed by a mean 0.018 eV (under 2%), and by at most 0.05 eV but for two reaction energies (0.13 and 0.28 eV), whose searches probably found different products. The other 2 weren't compared. RPBE has no dispersion term, so can put a state that dispersion binds, as it does a large adsorbed molecule, far too high. The methods' agreement is therefore also counted without it. A value “on a cluster” is a hybrid's on the slab, corrected to the named method on a cluster that is cut from it, and so isn't independent of that hybrid's."], "members": [{"member": "0, (*O)₃SiF, bond to *O (a back bond)", "note": "Its own record lists a doubt.", "r²SCAN+rVV10": 0.29, "CCSD(T) on a cluster": 0.67, "HSE06-D3(BJ)": 0.63, "rev-vdW-DF2": 0.28, "RPBE": 1.3, "ωB97M-V on a cluster": 0.66}, {"member": "1, (*O)₂SiF₂, bond to *O (a back bond)", "note": "Its own record lists a doubt.", "r²SCAN+rVV10": 0.18, "CCSD(T) on a cluster": 0.53, "HSE06-D3(BJ)": 0.51, "rev-vdW-DF2": 0.26, "RPBE": 1.2, "ωB97M-V on a cluster": 0.51}, {"member": "2, (*O)SiF₃, bond to *O (a back bond)", "note": "Its own record lists a doubt.", "r²SCAN+rVV10": 0.64, "CCSD(T) on a cluster": 1.06, "HSE06-D3(BJ)": 1.04, "rev-vdW-DF2": 0.79, "RPBE": 2.15, "ωB97M-V on a cluster": 1.03}], "agreement": {"margin": 0.03, "all methods but CCSD(T) on a cluster and RPBE and ωB97M-V on a cluster": {"on_each_member's_sign": {"agree": 3, "disagree": 0}, "on_each_pair's_order": {"agree": 2, "disagree": 0, "too_close_to_tell": 1}}, "all methods": {"on_each_member's_sign": {"agree": 3, "disagree": 0}, "on_each_pair's_order": {"agree": 2, "disagree": 0, "too_close_to_tell": 1}}, "HSE06-D3(BJ) against r²SCAN+rVV10": {"on_each_member's_sign": {"agree": 3, "disagree": 0}, "on_each_pair's_order": {"agree": 3, "disagree": 0}, "mean_difference": 0.357, "mean_absolute_difference_as_percent_of_the_mean_size": 96.4, "mean_absolute_difference_in_changes_between_members_as_percent_of_their_mean_size": 15.2}, "rev-vdW-DF2 against r²SCAN+rVV10": {"on_each_member's_sign": {"agree": 3, "disagree": 0}, "on_each_pair's_order": {"agree": 2, "disagree": 0, "too_close_to_tell": 1}, "mean_difference": 0.0733, "mean_absolute_difference_as_percent_of_the_mean_size": 21.6, "mean_absolute_difference_in_changes_between_members_as_percent_of_their_mean_size": 34.8}, "CCSD(T) on a cluster against r²SCAN+rVV10": {"on_each_member's_sign": {"agree": 3, "disagree": 0}, "on_each_pair's_order": {"agree": 3, "disagree": 0}, "mean_difference": 0.383, "mean_absolute_difference_as_percent_of_the_mean_size": 103.6, "mean_absolute_difference_in_changes_between_members_as_percent_of_their_mean_size": 15.2}, "RPBE against r²SCAN+rVV10": {"on_each_member's_sign": {"agree": 3, "disagree": 0}, "on_each_pair's_order": {"agree": 3, "disagree": 0}, "mean_difference": 1.18, "mean_absolute_difference_as_percent_of_the_mean_size": 318.9, "mean_absolute_difference_in_changes_between_members_as_percent_of_their_mean_size": 108.7}, "ωB97M-V on a cluster against r²SCAN+rVV10": {"on_each_member's_sign": {"agree": 3, "disagree": 0}, "on_each_pair's_order": {"agree": 3, "disagree": 0}, "mean_difference": 0.363, "mean_absolute_difference_as_percent_of_the_mean_size": 98.2, "mean_absolute_difference_in_changes_between_members_as_percent_of_their_mean_size": 13.0}}}, {"quantity": "the adsorption energy, in eV", "methods_and_checks": ["Plane-wave PAW DFT on slabs in VASP 6.6.1, with no zero-point terms. A learned potential proposed the structures, r²SCAN+rVV10 converged them, and any other method is a single point on those. Where 17 saddles from the same search were set against experiments, mostly for small molecules on silicon and metals, r²SCAN+rVV10's energy from the gas was off by 0.38 eV on average (70% of their mean size), and too low in 16. Against seven measured activation energies of eliminations from silanes, halodisilanes and germanes in the gas, r²SCAN+rVV10 with zero-point terms was off by 0.18 eV on average (8%), and missed our mark on the changes between like reactions (0.28 eV off, or about 100% of their mean size). On those molecules ωB97M-V (7%) and CCSD(T) (5%) met our marks. The highest step of one atom's removal didn't predict the measured activation energies of eight whole etches of Si and SiO₂, and missed our mark. Three of those, all by halogens or their atoms, had a stage for which no path to a stable product was found, and the other five were off by 0.8 eV on average (about 80%). These checks, and any counts of repeated searches, are from calculations in our DFT code, another code. The quickest 26 of 28 steps that were searched afresh in both codes had the same sort of outcome, though in one a search found only a part of the path. Their r²SCAN+rVV10 barriers and other energies differed by a mean 0.018 eV (under 2%), and by at most 0.05 eV but for two reaction energies (0.13 and 0.28 eV), whose searches probably found different products. The other 2 weren't compared. RPBE has no dispersion term, so can put a state that dispersion binds, as it does a large adsorbed molecule, far too high. The methods' agreement is therefore also counted without it. A value “on a cluster” is a hybrid's on the slab, corrected to the named method on a cluster that is cut from it, and so isn't independent of that hybrid's."], "members": [{"member": "0, (*O)₃SiF, bond to *O (a back bond)", "note": "Its own record lists a doubt.", "r²SCAN+rVV10": -0.54, "CCSD(T) on a cluster": -0.39, "HSE06-D3(BJ)": -0.38, "rev-vdW-DF2": -0.43, "RPBE": 0.44, "ωB97M-V on a cluster": -0.38}, {"member": "1, (*O)₂SiF₂, bond to *O (a back bond)", "note": "Its own record lists a doubt.", "r²SCAN+rVV10": -0.48, "CCSD(T) on a cluster": -0.3, "HSE06-D3(BJ)": -0.27, "rev-vdW-DF2": -0.37, "RPBE": 0.31, "ωB97M-V on a cluster": -0.29}, {"member": "2, (*O)SiF₃, bond to *O (a back bond)", "note": "Its own record lists a doubt.", "r²SCAN+rVV10": -0.48, "CCSD(T) on a cluster": -0.35, "HSE06-D3(BJ)": -0.34, "rev-vdW-DF2": -0.46, "RPBE": -0.09, "ωB97M-V on a cluster": -0.33}], "agreement": {"margin": 0.03, "all methods but CCSD(T) on a cluster and RPBE and ωB97M-V on a cluster": {"on_each_member's_sign": {"agree": 3, "disagree": 0}, "on_each_pair's_order": {"agree": 1, "disagree": 0, "too_close_to_tell": 2}}, "all methods": {"on_each_member's_sign": {"agree": 1, "disagree": 2}, "on_each_pair's_order": {"agree": 0, "disagree": 2, "too_close_to_tell": 1}}, "HSE06-D3(BJ) against r²SCAN+rVV10": {"on_each_member's_sign": {"agree": 3, "disagree": 0}, "on_each_pair's_order": {"agree": 2, "disagree": 0, "too_close_to_tell": 1}, "mean_difference": 0.17, "mean_absolute_difference_as_percent_of_the_mean_size": 34.0, "mean_absolute_difference_in_changes_between_members_as_percent_of_their_mean_size": 116.7}, "rev-vdW-DF2 against r²SCAN+rVV10": {"on_each_member's_sign": {"agree": 3, "disagree": 0}, "on_each_pair's_order": {"agree": 1, "disagree": 0, "too_close_to_tell": 2}, "mean_difference": 0.08, "mean_absolute_difference_as_percent_of_the_mean_size": 16.0, "mean_absolute_difference_in_changes_between_members_as_percent_of_their_mean_size": 150.0}, "CCSD(T) on a cluster against r²SCAN+rVV10": {"on_each_member's_sign": {"agree": 3, "disagree": 0}, "on_each_pair's_order": {"agree": 2, "disagree": 0, "too_close_to_tell": 1}, "mean_difference": 0.153, "mean_absolute_difference_as_percent_of_the_mean_size": 30.7, "mean_absolute_difference_in_changes_between_members_as_percent_of_their_mean_size": 83.3}, "RPBE against r²SCAN+rVV10": {"on_each_member's_sign": {"agree": 1, "disagree": 2}, "on_each_pair's_order": {"agree": 0, "disagree": 2, "too_close_to_tell": 1}, "mean_difference": 0.72, "mean_absolute_difference_as_percent_of_the_mean_size": 144.0, "mean_absolute_difference_in_changes_between_members_as_percent_of_their_mean_size": 983.3}, "ωB97M-V on a cluster against r²SCAN+rVV10": {"on_each_member's_sign": {"agree": 3, "disagree": 0}, "on_each_pair's_order": {"agree": 2, "disagree": 0, "too_close_to_tell": 1}, "mean_difference": 0.167, "mean_absolute_difference_as_percent_of_the_mean_size": 33.3, "mean_absolute_difference_in_changes_between_members_as_percent_of_their_mean_size": 66.7}}}, {"quantity": "the reaction energy, in eV", "methods_and_checks": ["Plane-wave PAW DFT on slabs in VASP 6.6.1, with no zero-point terms. A learned potential proposed the structures, r²SCAN+rVV10 converged them, and any other method is a single point on those. Where 17 saddles from the same search were set against experiments, mostly for small molecules on silicon and metals, r²SCAN+rVV10's energy from the gas was off by 0.38 eV on average (70% of their mean size), and too low in 16. Against seven measured activation energies of eliminations from silanes, halodisilanes and germanes in the gas, r²SCAN+rVV10 with zero-point terms was off by 0.18 eV on average (8%), and missed our mark on the changes between like reactions (0.28 eV off, or about 100% of their mean size). On those molecules ωB97M-V (7%) and CCSD(T) (5%) met our marks. The highest step of one atom's removal didn't predict the measured activation energies of eight whole etches of Si and SiO₂, and missed our mark. Three of those, all by halogens or their atoms, had a stage for which no path to a stable product was found, and the other five were off by 0.8 eV on average (about 80%). These checks, and any counts of repeated searches, are from calculations in our DFT code, another code. The quickest 26 of 28 steps that were searched afresh in both codes had the same sort of outcome, though in one a search found only a part of the path. Their r²SCAN+rVV10 barriers and other energies differed by a mean 0.018 eV (under 2%), and by at most 0.05 eV but for two reaction energies (0.13 and 0.28 eV), whose searches probably found different products. The other 2 weren't compared. RPBE has no dispersion term, so can put a state that dispersion binds, as it does a large adsorbed molecule, far too high. The methods' agreement is therefore also counted without it. A value “on a cluster” is a hybrid's on the slab, corrected to the named method on a cluster that is cut from it, and so isn't independent of that hybrid's."], "members": [{"member": "0, (*O)₃SiF, bond to *O (a back bond)", "note": "Its own record lists a doubt. It's to the lowest product found. The path's own is -1.30 eV in r²SCAN+rVV10.", "r²SCAN+rVV10": -1.97, "HSE06-D3(BJ)": -1.87, "rev-vdW-DF2": -1.85, "RPBE": -1.25}, {"member": "1, (*O)₂SiF₂, bond to *O (a back bond)", "note": "Its own record lists a doubt. It's to the lowest product found, which is at another bond or site than the path. The path's own is -0.43 eV in r²SCAN+rVV10.", "r²SCAN+rVV10": -1.11, "HSE06-D3(BJ)": -0.86, "rev-vdW-DF2": -0.94, "RPBE": -0.05}, {"member": "2, (*O)SiF₃, bond to *O (a back bond)", "note": "Its own record lists a doubt. It's to the lowest product found. The path's own is +0.38 eV in r²SCAN+rVV10.", "r²SCAN+rVV10": -0.67, "HSE06-D3(BJ)": -0.52, "rev-vdW-DF2": -0.65, "RPBE": -0.51}], "agreement": {"margin": 0.03, "all methods but RPBE": {"on_each_member's_sign": {"agree": 3, "disagree": 0}, "on_each_pair's_order": {"agree": 3, "disagree": 0}}, "all methods": {"on_each_member's_sign": {"agree": 3, "disagree": 0}, "on_each_pair's_order": {"agree": 2, "disagree": 1}}, "HSE06-D3(BJ) against r²SCAN+rVV10": {"on_each_member's_sign": {"agree": 3, "disagree": 0}, "on_each_pair's_order": {"agree": 3, "disagree": 0}, "mean_difference": 0.167, "mean_absolute_difference_as_percent_of_the_mean_size": 13.3, "mean_absolute_difference_in_changes_between_members_as_percent_of_their_mean_size": 11.5}, "rev-vdW-DF2 against r²SCAN+rVV10": {"on_each_member's_sign": {"agree": 3, "disagree": 0}, "on_each_pair's_order": {"agree": 3, "disagree": 0}, "mean_difference": 0.103, "mean_absolute_difference_as_percent_of_the_mean_size": 8.3, "mean_absolute_difference_in_changes_between_members_as_percent_of_their_mean_size": 11.5}, "RPBE against r²SCAN+rVV10": {"on_each_member's_sign": {"agree": 3, "disagree": 0}, "on_each_pair's_order": {"agree": 2, "disagree": 1}, "mean_difference": 0.647, "mean_absolute_difference_as_percent_of_the_mean_size": 51.7, "mean_absolute_difference_in_changes_between_members_as_percent_of_their_mean_size": 69.2}}}]}